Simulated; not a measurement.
{"formula": "Na3Sc3TeSe8", "space_group": "R-3m", "property": "electric field gradients and quadrupole couplings", "method": {"name": "r²SCAN+rVV10", "program": "dft", "known_error": "In our tests on 74 crystals, 83 quadrupole couplings of various elements lay typically 10% from the measured ones, and within 25% four times in five, though small ones can be far off."}, "notes": ["The gradients are for atoms at rest. Vzz is the tensor's principal value of largest size. A coupling is the size of eQVzz/h, for the isotope's tabulated quadrupole moment Q (Stone, IAEA, INDC(NDS)-0833, 2021). A site's number counts its element's sites in the structure's order.", "Spin–orbit coupling is left out, which can move the gradients at and beside Te. In our tests it moved some heavy elements' by next to nothing, and Bi's in Bi₂Se₃ by over half.", "The remaining notes are on the crystal's structure and ground state.", "The gap in r²SCAN+rVV10 is typically 20 to 30% too narrow, by our tests."], "structure": {"cell": {"a": 7.845, "c": 20.523}, "sites": [["Na", "9d", 0.5, 0, 0.5], ["Sc", "9e", 0.5, 0, 0], ["Te", "3a", 0, 0, 0], ["Se", "6c", 0, 0, 0.2597], ["Se", "18h", 0.1623, 0.8377, 0.5916]], "relaxed_in": "r²SCAN+rVV10", "starting_structure": "a calculated one from the Alexandria database"}, "values": {"sites": {"Na": {"Vzz_1e21_V_per_m2": -0.179, "asymmetry": 0.42, "Vzz_axis": "at 42° to its shortest bond (to Se)", "isotope": "23Na", "quadrupole_coupling_size_MHz": 0.451, "highest_NQR_line_MHz": 0.232}, "Sc": {"Vzz_1e21_V_per_m2": 0.164, "asymmetry": 0.5, "isotope": "45Sc", "quadrupole_coupling_size_MHz": 0.872, "highest_NQR_line_MHz": 0.182}, "Te": {"Vzz_1e21_V_per_m2": -4.99, "asymmetry": 0.0}, "Se1": {"Vzz_1e21_V_per_m2": -0.59, "asymmetry": 0.0}, "Se2": {"Vzz_1e21_V_per_m2": 23.3, "asymmetry": 0.03}}}, "ground_state": {"method": "r²SCAN+rVV10", "program": "dft", "energy_above_hull_meV_per_atom": 6, "magnetic_order": "none"}, "run_times": {"this_property": ["r²SCAN+rVV10 single point with electric field gradients (15 atoms, 5×5×5 k-mesh): 31 s on 4 vCPUs (Intel Xeon)."]}}